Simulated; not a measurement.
{"formula": "Mg4RhAu", "space_group": "C2/m", "property": "electric field gradients and quadrupole couplings", "method": {"name": "r²SCAN", "program": "dft", "known_error": "These runs use's own PAW data, which differ from the ground state's."}, "notes": ["The gradients are for atoms at rest. Vzz is the tensor's principal value of largest size. A coupling is the size of eQVzz/h, for the isotope's tabulated quadrupole moment Q (Stone, IAEA, INDC(NDS)-0833, 2021). A site's number counts its element's sites in the structure's order.", "Spin–orbit coupling is left out, which can move the gradients at and beside Au. In our tests it moved some heavy elements' by next to nothing, and Bi's in Bi₂Se₃ by over half."], "caution": "Some of these results are doubtful; see the notes after them.", "structure": {"cell": {"a": 10.507, "b": 3.265, "c": 6.556, "beta": 108.23}, "sites": [["Mg", "4i", 0.3524, 0, 0.6877], ["Mg", "4i", 0.3533, 0, 0.1653], ["Rh", "2a", 0, 0, 0], ["Au", "2c", 0, 0, 0.5]], "relaxed_in": "r²SCAN", "starting_structure": "a calculated one from the Alexandria database"}, "values": {"sites": {"Mg1": {"Vzz_1e21_V_per_m2": 0.84, "asymmetry": 0.22, "isotope": "25Mg", "quadrupole_coupling_size_MHz": 4.05, "highest_NQR_line_MHz": 1.2}, "Mg2": {"Vzz_1e21_V_per_m2": 0.54, "asymmetry": 0.68, "isotope": "25Mg", "quadrupole_coupling_size_MHz": 2.61, "highest_NQR_line_MHz": 0.729}, "Rh": {"Vzz_1e21_V_per_m2": 2.96, "asymmetry": 0.08}, "Au": {"Vzz_1e21_V_per_m2": 8.68, "asymmetry": 0.63, "Vzz_axis": "along b", "isotope": "197Au", "quadrupole_coupling_size_MHz": 115, "highest_NQR_line_MHz": 61.1}}}, "ground_state": {"method": "r²SCAN", "program": "dft", "energy_above_hull_meV_per_atom": 37, "magnetic_order": "none"}, "notes_on_the_results": {"notes": ["By Löwdin's projections in the DFT code, Au's d orbitals hold 9.83 electrons, and dxy + dx²−y² − (dxz + dyz)/2 − dz² is −0.01, with z along the axis of Vzz. These counts move charge from anions to cations, so they compare only between sites with like neighbours, and to about 0.03 electron. A positive imbalance makes Vzz more positive, but uneven p orbitals, which aren't counted, often outweigh it.", "The gradient at Au is less sure than the known error says. Those of linear gold(I) were 11 to 38% too small, and those of square-planar gold(III) up to 1.9 mm/s off, most of all where the measured one is near zero.", "At Mg1, Mg2 and Rh, a coarser mesh of k-points may change the gradient by up to a quarter, or by 0.04 × 10²¹ V/m² where it is small."]}, "run_times": {"this_property": ["r²SCAN single point with electric field gradients (6 atoms, 3,888 k-points): 86 s on 4 vCPUs (Intel Xeon).", "r²SCAN single point with electric field gradients on a coarser k-mesh as a check (6 atoms, 1,800 k-points): 2.8 min on 4 vCPUs (Intel Xeon).", "r²SCAN single point (6 atoms, 972 k-points): 35 s on 4 vCPUs (AMD EPYC).", "Together these used 19 vCPU-minutes."]}}